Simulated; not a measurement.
{"formula": "RbRaBi", "space_group": "P6_3/mmc", "property": "orbital make-up of the electronic states", "method": {"name": "r²SCAN+rVV10, with Löwdin's projections of the states", "program": "our DFT code", "known_error": "In our tests on 61 crystals, our DFT code and VASP agreed within 0.05 eV on a centre and 1 point on a share nine times in ten, but another choice of orbitals often changes a share by 10 to 60% of itself, and typically moves a centre by 0.1 eV, or by 0.3 for an early metal's d and 0.7 for a metal's p."}, "notes": ["Our DFT code projects the states on free atoms' orbitals, made orthogonal by Löwdin's method, and our own script averages over energy, so counts and shares are approximate.", "A shell's centre is the mean energy of the middle 80% of its filled states, over all its element's atoms, and its marks are the means around their 10% and 90% points. Its count includes its share of the bonds, so a formally empty shell has one too.", "Energies are from the valence-band top, and states are counted down to −17 eV. A shell may have gaps between its marks, so its centre is a mean and needn't be a level. Weight in a distant band can pull a mark far out, and the centre too.", "The shares of the highest filled and the lowest empty state are means over any states that are degenerate with them. Those within 0.3 eV can differ, since a flatter band nearby can outweigh that state.", "The empty d shell of Ra is projected on for the shares, and not for the counts.", "The d shell of Ra is wide enough to take in part of the neighbours' states, so its weight in the filled states can be too high.", "These states are calculated without spin–orbit coupling, which would split Bi 6p and Rb 4p, and could mix or swap the make-up of the band edges.", "The remaining notes are on the crystal's structure and ground state.", "Nearly all the compounds of Ra from which the hull is built are copies of like elements' compounds, so a missing competing phase is likelier than usual.", "Without spin–orbit coupling, the gap in r²SCAN+rVV10 of a compound of Pb, Bi or Po can be far wider than the real one, as it is in PbTe and Bi₂Te₃.", "With spin–orbit coupling a gap in r²SCAN+rVV10 is usually too narrow, so it needn't be nearer the real one than the gap without."], "caution": "Some of these results are doubtful; see the notes after them.", "values": {"filled_shells": {"Rb 4p": {"electrons_per_atom": 6.0, "centre_eV": -13.08, "lower_mark_eV": -13.4, "upper_mark_eV": -12.7}, "Bi 6s": {"electrons_per_atom": 1.9, "centre_eV": -9.71, "lower_mark_eV": -10.5, "upper_mark_eV": -9.6}, "Bi 6p": {"electrons_per_atom": 4.9, "centre_eV": -1.27, "lower_mark_eV": -2.1, "upper_mark_eV": -0.8}}, "shares_within_0.3_eV_of_the_valence_band_top_percent": {"Bi 6p": 86, "Ra 6d": 9, "Bi 6s": 1, "the rest": 5}, "shares_within_0.3_eV_of_the_conduction_band_bottom_percent": {"Bi 6s": 20, "Ra 6d": 9, "Bi 6p": 7, "the rest": 64}, "shares_of_the_highest_filled_state_percent": {"Bi 6p": 97, "the rest": 3}, "shares_of_the_lowest_empty_state_percent": {"Bi 6s": 23, "Ra 6d": 5, "the rest": 72}}, "structure": {"cell": {"a": 6.286, "c": 7.725}, "sites": [["Rb", "2a", 0, 0, 0], ["Ra", "2c", "1/3", "2/3", 0.25], ["Bi", "2d", "1/3", "2/3", 0.75]], "relaxed_in": "r²SCAN+rVV10", "starting_structure": "a guess, made by putting other elements into another crystal's structure, with its cell estimated from like compounds, by learned potentials and a fit to DFT's volumes"}, "ground_state": {"method": "r²SCAN+rVV10", "program": "our DFT code", "energy_above_hull_meV_per_atom": 0, "magnetic_order": "none"}, "notes_on_the_results": {"notes": ["The highest energy at which Rb 4p holds most of the states is −12.86 eV, with no empty range between that and the next filled states.", "At the conduction-band bottom the band is so light that few k-points lie near it, so the shares within 0.3 eV of it may be off by 10 points.", "The rest of the states lies in shells that aren't named, such as most elements' outer s, or in no orbital, as between the atoms. At the conduction-band bottom it is so large that the named shells are a poor description. Most metals' empty p shells aren't projected on, so their neighbours' counts and shares take in part of that weight.", "The remaining notes are on the crystal's structure and ground state.", "The crystal's relaxation began in space group Pnma with 12 atoms in the primitive cell, and ended within 0.03 Å of the higher symmetry of space group P6_3/mmc."]}, "run_times": {"this_property": ["Our DFT code, r²SCAN+rVV10 single point with density of states, 2 runs (6 atoms, 144 k-points, 700-point k-mesh for the density of states): 13 to 20 s each on 16 vCPUs (Intel Xeon).", "Of these, the runs added for the analysis of the shells (methods run: r²SCAN+rVV10) used 3.5 vCPU-minutes.", "Of these, the runs added for the analysis of the band edges (methods run: r²SCAN+rVV10) used 5.3 vCPU-minutes.", "A calculation may also rest on runs that weren't added for it."]}}